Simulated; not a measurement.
{"material": "amorphous SiO₂/largely crystalline HfO₂ with an oxide layer of Sn, at 3.6×10¹⁴ cations/cm²", "family": "thinner and thicker dipole layers between amorphous silica and largely crystalline hafnia", "design": {"dopant": "Sn", "codopant": null, "share": 50, "cations": 4}, "added_cations_1e14_per_cm2": {"Sn": 3.63}, "method": "Learned potentials made this structure. NEP89 quenched the two films, and PET-MAD relaxed them, and then, with every mass set to 25 u, melted the middle of the stack at 5000 K, held it at 3200 K for 4.5 ps, cooled it to 1400 K in 9 ps and then to 100 K, and relaxed it. r²SCAN at 500 eV (PAW, Γ point, dipole correction) then relaxed it for up to 12 steps, towards 0.12 eV/Å. Atoms tagged 0 stayed where the potentials put them, and those tagged 2 moved as one body. The undoped stacks' and crystalline oxides' values were calculated beforehand in the DFT code, with the same PAW files. A threshold shift is the vacuum step of a blank, which is the same stack with a layer of HfO₂, less this stack's. The blank's layer has as many cations as this one. What HSE06 adds to the blank is taken from a blank with eight. No cell was tested for whether bonds still join the silica to the hafnia.", "check_against_measurements": "At this dose the method failed its check. With La, Al and Y, mean shifts from the blank were 0.165 V off, where predicting no shift gives 0.166, though the three came out in the measured order. From the stack with no layer, which wasn't the check's zero, they were 0.05 V off. The measured values were interpolated or scaled from other doses, and the other elements and quantities are unchecked at this one. No measured shift was compared for Sn.", "limits": "There is no silicon channel, gate metal or fixed charge, and the layer was put at the interface by hand. The potentials have no explicit long-range electrostatics. PET-MAD's energies favour large dipoles more than r²SCAN's do, so it probably exaggerates differences between layers. The slab's free faces can set its gap. The melt's height is fixed by an assumed volume for each oxide, which the added thickness mostly repeats.", "note": "This is one small glass. Its step scatters from glass to glass by 0.6 to 1.2 V, depending on the layer, so only the mean of many is a prediction. A state's shares are as the DFT code divides it among the atoms, and another division would give other shares.", "zero_of_the_shifts": "The blank only adds HfO₂ to HfO₂, which should shift nothing, yet its vacuum step lies 0.21 ± 0.05 V from that of the stack with no layer, for an unknown cause. So the zero of these shifts is unsure by about that much, and those from the blank were mostly more negative than the measured ones. This layer's mean shift is negative from the blank and positive from the stack with no layer, so the calculation doesn't show which way it moves a threshold.", "threshold_shift_of_all_cells_V": {"mean": -0.082, "standard_error": 0.066, "cells": 118, "mean_from_the_stack_with_no_layer": 0.111}, "r2SCAN": {"vacuum_step_hafnia_less_silica_eV": -1.261, "slab_gap_eV": 3.497, "highest_filled_state_shares": {"O": 0.96, "Si": 0.0, "Hf": 0.04, "Sn": 0.0}, "lowest_empty_state_shares": {"O": 0.6, "Si": 0.06, "Hf": 0.05, "Sn": 0.29}, "threshold_shift_V": -0.819, "largest_force_left_eV_per_angstrom": 0.1, "dopants": {"Sn": {"effective_coordination_number": 4.47, "oxygen_bond_angstrom": 1.993, "share_of_its_oxygens_on_Si": 0.71, "share_of_its_oxygens_on_Hf": 0.29}}, "Si_O_Si_bridges": 38, "oxygens_on_one_Si": 20, "O_O_bonds": 0}, "structure_from_the_learned_potentials": {"cell_angstrom": [10.5, 10.5, 28.0], "elements": "O O O O O Si O Si O O O O Si O Si O Si O Si O O O O Si O Si Si Si O Si O O O Si O Si Si O Si Si O O Si O O Si O Si O O O O O O O Si Si O O O O Si O O O O O O Si O O Si O Hf O O O O Hf Hf O O Hf O O Hf O O Hf O Hf O O O O O Hf O Hf O O O O O O O Hf O O O Hf Hf Hf O O Hf O Hf Hf O O O Hf Hf Hf O O O O O O Hf Hf Hf O O Hf O O O O O O Hf O O O Sn Sn Sn O O O Sn O O", "tags": "000101110101011001100000000101101110000000101101110011000101111110111101122221211211221121212222121122221221211221121212221111222112111211111212111111111111", "positions_angstrom": [[1.98, 3.914, 7.976], [7.871, 2.614, 8.093], [5.545, 5.747, 6.598], [4.259, 7.571, 9.488], [4.013, 0.08, 6.017], [5.157, 3.705, 12.756], [3.631, 5.312, 10.384], [10.347, 5.126, 11.649], [9.98, 6.447, 5.216], [8.735, 0.881, 9.935], [4.756, 4.007, 8.365], [7.256, 7.968, 12.887], [0.583, 4.335, 8.705], [6.415, 8.875, 10.465], [6.025, 8.446, 11.99], [0.914, 9.46, 8.955], [7.845, 2.907, 6.478], [6.22, 5.892, 15.529], [2.096, 0.028, 9.607], [8.814, 4.104, 5.957], [8.344, 1.584, 5.643], [6.611, 7.559, 8.275], [1.002, 4.284, 5.562], [5.262, 9.753, 6.634], [1.362, 9.98, 6.441], [8.335, 0.04, 6.165], [10.143, 5.045, 6.056], [8.905, 8.277, 16.037], [5.351, 8.254, 6.01], [7.451, 4.53, 11.191], [10.224, 7.978, 16.962], [2.798, 0.661, 8.269], [0.168, 6.354, 12.669], [9.152, 1.264, 17.961], [5.044, 2.405, 13.697], [9.176, 7.733, 5.854], [5.084, 4.227, 6.796], [10.095, 8.07, 7.151], [2.203, 3.553, 6.388], [0.196, 9.522, 7.506], [6.27, 3.27, 6.228], [4.989, 9.603, 8.221], [8.888, 0.224, 14.118], [9.394, 0.018, 7.42], [9.605, 8.274, 10.756], [4.864, 4.349, 9.949], [2.123, 1.965, 6.082], [3.814, 6.834, 10.855], [9.89, 2.21, 16.882], [6.344, 5.062, 10.13], [6.756, 10.362, 6.505], [8.835, 9.25, 5.236], [5.073, 7.101, 11.891], [5.148, 9.643, 12.617], [10.26, 2.956, 8.878], [2.582, 0.539, 6.67], [6.294, 7.138, 6.727], [3.227, 9.959, 10.561], [7.734, 7.048, 6.046], [8.702, 5.568, 11.455], [8.225, 3.262, 10.593], [10.223, 3.076, 13.896], [7.83, 0.3, 17.752], [2.561, 7.49, 11.616], [1.045, 0.81, 10.602], [10.331, 5.324, 7.658], [4.794, 3.262, 11.182], [0.58, 5.035, 10.194], [8.818, 2.386, 9.375], [6.727, 4.213, 12.599], [3.7, 4.014, 5.979], [5.577, 8.438, 9.159], [8.562, 2.322, 19.079], [1.858, 7.395, 21.257], [5.355, 0.712, 22.784], [0.107, 1.026, 20.958], [5.354, 3.52, 22.722], [2.36, 5.89, 15.323], [8.858, 2.145, 21.252], [2.794, 9.846, 15.398], [8.857, 7.163, 14.824], [1.855, 0.713, 22.779], [3.585, 0.957, 18.083], [4.227, 6.881, 17.002], [5.359, 8.773, 22.73], [5.358, 7.396, 21.261], [6.621, 2.623, 16.608], [8.865, 8.261, 19.178], [3.608, 10.061, 22.356], [1.859, 4.68, 17.846], [0.109, 10.063, 22.354], [2.259, 8.457, 16.739], [3.607, 1.027, 20.964], [8.858, 5.96, 22.782], [5.353, 5.959, 22.784], [7.111, 8.804, 20.779], [0.359, 8.952, 18.701], [0.107, 6.279, 20.962], [3.613, 8.365, 18.488], [5.606, 7.598, 19.083], [1.856, 5.959, 22.777], [3.607, 6.28, 20.962], [1.854, 3.52, 22.717], [7.107, 6.28, 20.969], [9.189, 9.742, 15.399], [3.601, 3.549, 20.767], [0.105, 4.809, 22.346], [7.346, 0.626, 14.228], [0.107, 8.8, 20.776], [8.894, 3.849, 14.433], [1.324, 2.774, 16.701], [3.603, 4.809, 22.348], [5.356, 2.145, 21.255], [2.019, 10.165, 13.622], [2.22, 2.236, 19.062], [7.109, 10.062, 22.36], [5.139, 2.217, 19.081], [1.856, 2.144, 21.248], [7.104, 9.208, 18.695], [1.86, 8.771, 22.725], [8.856, 3.521, 22.72], [0.102, 3.55, 20.763], [4.186, 6.344, 14.817], [6.1, 6.326, 17.499], [1.332, 6.389, 16.859], [5.005, 9.92, 18.375], [7.105, 3.554, 20.769], [7.107, 1.03, 20.97], [8.859, 8.772, 22.734], [9.835, 1.496, 13.855], [3.718, 8.214, 14.328], [7.105, 4.81, 22.353], [6.828, 3.294, 18.443], [3.476, 3.897, 18.701], [10.196, 5.38, 16.417], [8.862, 0.714, 22.781], [8.42, 5.251, 15.651], [2.366, 9.961, 18.781], [5.323, 4.784, 18.569], [4.491, 0.334, 15.943], [4.322, 4.914, 13.422], [3.616, 8.803, 20.774], [3.534, 2.828, 17.025], [8.858, 7.399, 21.262], [1.993, 0.867, 16.525], [0.02, 3.701, 12.409], [10.274, 0.251, 18.466], [9.944, 10.173, 10.832], [5.891, 1.509, 15.182], [9.142, 7.628, 12.583], [1.027, 3.211, 14.836], [1.807, 7.358, 19.028], [9.331, 9.78, 12.825], [3.217, 9.197, 12.418], [7.701, 4.978, 17.572], [7.489, 8.067, 16.929]]}, "structure_after_r2SCAN": {"cell_angstrom": [10.5, 10.5, 28.0], "elements": "O O O O O Si O Si O O O O Si O Si O Si O Si O O O O Si O Si Si Si O Si O O O Si O Si Si O Si Si O O Si O O Si O Si O O O O O O O Si Si O O O O Si O O O O O O Si O O Si O Hf O O O O Hf Hf O O Hf O O Hf O O Hf O Hf O O O O O Hf O Hf O O O O O O O Hf O O O Hf Hf Hf O O Hf O Hf Hf O O O Hf Hf Hf O O O O O O Hf Hf Hf O O Hf O O O O O O Hf O O O Sn Sn Sn O O O Sn O O", "tags": "000101110101011001100000000101101110000000101101110011000101111110111101122221211211221121212222121122221221211221121212221111222112111211111212111111111111", "positions_angstrom": [[1.98, 3.914, 7.976], [7.871, 2.614, 8.093], [5.545, 5.747, 6.598], [4.295, 7.569, 9.509], [4.013, 0.08, 6.017], [5.229, 3.681, 12.716], [3.695, 5.314, 10.42], [10.417, 5.166, 11.601], [9.98, 6.447, 5.216], [8.744, 0.875, 9.918], [4.756, 4.007, 8.365], [7.321, 8.056, 12.86], [0.583, 4.335, 8.705], [6.458, 8.903, 10.432], [6.085, 8.519, 11.965], [0.914, 9.46, 8.955], [7.845, 2.907, 6.478], [6.44, 5.966, 15.377], [2.108, 0.028, 9.598], [8.814, 4.104, 5.957], [8.344, 1.584, 5.643], [6.611, 7.559, 8.275], [1.002, 4.284, 5.562], [5.262, 9.753, 6.634], [1.362, 9.98, 6.441], [8.335, 0.04, 6.165], [10.143, 5.045, 6.056], [9.138, 8.354, 15.908], [5.351, 8.254, 6.01], [7.507, 4.53, 11.182], [10.477, 8.065, 16.795], [2.798, 0.661, 8.269], [0.24, 6.406, 12.593], [9.432, 1.33, 17.8], [5.101, 2.389, 13.666], [9.176, 7.733, 5.854], [5.084, 4.227, 6.796], [10.095, 8.07, 7.151], [2.203, 3.553, 6.388], [0.196, 9.522, 7.506], [6.27, 3.27, 6.228], [4.989, 9.603, 8.221], [9.066, 0.28, 14.01], [9.394, 0.018, 7.42], [9.572, 8.277, 10.662], [4.91, 4.347, 9.945], [2.123, 1.965, 6.082], [3.867, 6.837, 10.881], [10.169, 2.276, 16.725], [6.387, 5.066, 10.131], [6.756, 10.362, 6.505], [8.835, 9.25, 5.236], [5.134, 7.158, 11.908], [5.211, 9.74, 12.544], [10.26, 2.956, 8.878], [2.582, 0.539, 6.67], [6.294, 7.138, 6.727], [3.254, 9.947, 10.519], [7.734, 7.048, 6.046], [8.752, 5.577, 11.451], [8.267, 3.262, 10.586], [10.418, 3.101, 13.788], [8.112, 0.359, 17.598], [2.617, 7.5, 11.636], [1.071, 0.81, 10.595], [10.331, 5.324, 7.658], [4.859, 3.236, 11.15], [0.625, 5.095, 10.143], [8.825, 2.381, 9.365], [6.804, 4.168, 12.584], [3.7, 4.014, 5.979], [5.593, 8.448, 9.155], [8.85, 2.389, 18.914], [2.16, 7.467, 21.093], [5.657, 0.784, 22.621], [0.409, 1.097, 20.794], [5.656, 3.591, 22.558], [2.581, 5.954, 15.198], [9.16, 2.217, 21.088], [2.991, 9.924, 15.315], [9.058, 7.249, 14.688], [2.157, 0.784, 22.616], [3.874, 1.028, 17.964], [4.449, 6.929, 16.879], [5.661, 8.844, 22.567], [5.661, 7.468, 21.097], [6.901, 2.698, 16.463], [9.162, 8.333, 19.016], [3.91, 10.133, 22.192], [2.113, 4.735, 17.692], [0.411, 10.135, 22.19], [2.476, 8.532, 16.652], [3.909, 1.098, 20.8], [9.16, 6.032, 22.618], [5.655, 6.03, 22.62], [7.414, 8.876, 20.615], [0.655, 9.033, 18.529], [0.409, 6.35, 20.798], [3.898, 8.435, 18.369], [5.893, 7.663, 18.93], [2.158, 6.031, 22.614], [3.909, 6.351, 20.798], [2.156, 3.591, 22.553], [7.409, 6.352, 20.805], [9.378, 9.833, 15.302], [3.903, 3.621, 20.603], [0.407, 4.88, 22.183], [7.522, 0.688, 14.084], [0.409, 8.871, 20.612], [9.1, 3.876, 14.345], [1.604, 2.863, 16.546], [3.905, 4.881, 22.184], [5.658, 2.217, 21.091], [2.124, 10.211, 13.586], [2.517, 2.321, 18.916], [7.411, 10.134, 22.196], [5.434, 2.296, 18.925], [2.158, 2.216, 21.085], [7.389, 9.271, 18.551], [2.163, 8.842, 22.562], [9.158, 3.593, 22.557], [0.404, 3.622, 20.6], [4.401, 6.412, 14.688], [6.338, 6.393, 17.341], [1.581, 6.457, 16.739], [5.288, 9.989, 18.26], [7.407, 3.625, 20.605], [7.41, 1.102, 20.807], [9.161, 8.843, 22.57], [10.03, 1.527, 13.728], [3.888, 8.28, 14.256], [7.408, 4.882, 22.189], [7.113, 3.379, 18.306], [3.753, 3.978, 18.538], [10.442, 5.472, 16.254], [9.164, 0.785, 22.618], [8.662, 5.313, 15.525], [2.657, 10.037, 18.648], [5.599, 4.852, 18.421], [4.736, 0.361, 15.854], [4.431, 4.922, 13.352], [3.918, 8.875, 20.611], [3.822, 2.905, 16.871], [9.161, 7.47, 21.098], [2.25, 0.957, 16.42], [0.154, 3.729, 12.3], [10.555, 0.326, 18.319], [9.974, 10.162, 10.763], [6.104, 1.565, 15.093], [9.188, 7.644, 12.508], [1.253, 3.25, 14.679], [2.095, 7.424, 18.899], [9.479, 9.786, 12.752], [3.291, 9.227, 12.374], [7.952, 5.063, 17.432], [7.735, 8.126, 16.793]]}, "run_times": ["melt and quench of 2 cells with the learned potential PET-MAD, 64 runs (156 atoms): 2,024 to 5,084 s each on 4 vCPUs (AMD EPYC, Intel Xeon).", "r²SCAN relaxation, 128 runs (156 atoms): 91 to 918 s each on 16 vCPUs (AMD EPYC, Intel Xeon).", "HSE06 single point, 4 runs (156 atoms): 401 to 711 s each on 16 vCPUs (AMD EPYC, Intel Xeon)."]}